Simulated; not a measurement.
{"formula": "Ba3Rh2Zn4", "space_group": "C2/m", "property": "relaxed structure and formation energy", "method": {"name": "r²SCAN", "program": "dft", "known_error": "On alloys and other crystals with few anions or none in our tests, it missed measured formation enthalpies by 0.05 eV per atom and volumes by 1.5% on average. Its competing phases and elements may have used any of our builds. Put on one zero, their energies agreed within 0.13 meV per atom in nine of ten, but about one magnetic run in fifty ended in another state."}, "notes": ["A learned potential took the relaxation's first steps, and DFT finished it. No distortion of lower symmetry was looked for, except any that an order of spins or orbitals brings, so the crystal may be unstable against one.", "The hull is built from a list of measured and predicted phases of these elements, in the same method. Most of those were relaxed by a learned potential and then loosely by DFT, which in a few left the potential's cell as it was.", "In our tests the cohesive energies of 22 transition metals missed by 0.4 eV per atom on average, and a compound carries its elements' errors in proportion.", "The states at the Fermi level are averaged over about 0.1 eV.", "A label such as Ba1 counts that element's sites, in the structure's order.", "The formation energy is relative to bcc Ba, fcc Rh and hcp Zn.", "Our list of phases has no other structure of this formula, so none was compared."], "structure": {"cell": {"a": 12.172, "b": 4.385, "c": 9.018, "beta": 99.08}, "sites": [["Ba", "2a", 0, 0, 0], ["Ba", "4i", 0.3286, 0, 0.345], ["Rh", "4i", 0.3873, 0, 0.7224], ["Zn", "4i", 0.0544, 0, 0.3761], ["Zn", "4i", 0.2808, 0, 0.9343]], "relaxed_in": "r²SCAN", "before_relaxation": {"source": "a calculated one from the Alexandria database", "space_group": "C2/m", "cell": {"a": 12.242, "b": 4.434, "c": 9.155, "beta": 100.43}, "sites": [["Ba", "2a", 0, 0, 0], ["Ba", "4i", 0.3279, 0, 0.3454], ["Rh", "4i", 0.3887, 0, 0.7241], ["Zn", "4i", 0.0535, 0, 0.3766], ["Zn", "4i", 0.2814, 0, 0.9324]]}}, "values": {"formation_energy_eV_per_atom": -0.3, "energy_above_hull_meV_per_atom": 77, "cohesive_energy_eV_per_atom": 2.84, "band_gap_eV": 0.0, "states_at_fermi_level_per_eV_per_atom": 0.47, "unenhanced_sommerfeld_coefficient_mJ_per_K2_per_mol_of_atoms": 1.12, "density_g_per_cm3": 6.14, "volume_Å3_per_atom": 26.4, "magnetic_order": "none", "dimensions_of_bonding": 3, "is_polar": false, "nearest_neighbours_Å": {"Rh–Zn": 2.47, "Ba–Zn": 3.35, "Ba–Rh": 3.37}, "neighbours": {"Ba1": "8 Zn (2 at 3.35, 4 at 3.43 and 2 at 3.56 Å) and 4 Rh at 3.45 Å", "Ba2": "4 Rh (1 at 3.37, 2 at 3.40 and 1 at 3.60 Å) and 8 Zn at 3.39 to 3.66 Å", "Rh": "3 Zn (1 at 2.47 and 2 at 2.51 Å) and 6 Ba at 3.37 to 3.60 Å", "Zn1": "2 Rh at 2.51 Å (122° apart), 1 Zn at 2.77 Å and 6 Ba at 3.35 to 3.49 Å", "Zn2": "1 Rh at 2.47 Å, 2 Zn at 2.65 Å and 6 Ba at 3.43 to 3.66 Å"}, "lowest_mixture_of_other_formulas": [{"formula": "BaRhZn3", "space_group": "Imma", "share_of_atoms": 0.556, "formation_energy_eV_per_atom": -0.397, "structure_is_from": "OQMD"}, {"formula": "Ba2RhZn", "space_group": "P6_3/mmc", "share_of_atoms": 0.444, "formation_energy_eV_per_atom": -0.351, "structure_is_from": "OQMD"}], "energy_above_that_mixture_meV_per_atom": 77}, "notes_on_the_results": {"notes": ["No lower state came from starting with parallel or opposed spins."]}, "run_times": {"relaxation_and_ground_state": ["The learned potential PET-MAD, first guess at the structure, which DFT may not use (9 atoms): 13 s on 4 vCPUs (AMD EPYC).", "r²SCAN single point, 3 runs (9 atoms): from 13 s (192 k-points, light settings) to 18 s (50 k-points, spin-polarised) on 4 vCPUs, summing to 46 s.", "r²SCAN single point, 9 runs: from 9 s (9 atoms, 162 k-points, spin-polarised, light settings) to 22 s (18 atoms, 96 k-points, spin-polarised, light settings) on 16 vCPUs (AMD EPYC), summing to 2.0 min.", "r²SCAN relaxation (9 atoms, 200 k-points, 5 steps): 11 s on 16 vCPUs (AMD EPYC).", "r²SCAN single point with band energies (9 atoms, 200 k-points, bands at 264 k-points): 20 s on 16 vCPUs (AMD EPYC).", "Together these used 44 vCPU-minutes."]}}